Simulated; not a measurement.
{"material": "amorphous In₆₈Mg₁₈Al₁₄ oxide", "nominal_atomic_percent": {"Al": 5.81, "In": 28.22, "Mg": 7.47, "O": 58.51}, "how_its_cells_were_made": "The learned potential PET-MAD-S 1.6 cooled 6 melts of about 100 atoms (starting temperature 3000 to 3500 K) at 67 to 200 K/ps, with its pressure corrected to DFT's, to 45% of their starting temperature, and then to 300 K in a few ps. VASP, in r²SCAN+rVV10 without spin, then relaxed each glass's atoms and volume at 0 K. Springs kept the hot anions from pairing. So fast a quench leaves more disorder than a real glass has, and the composition may really crystallise or unmix.", "cells": 6, "density": {"method": "The volume that VASP's r²SCAN+rVV10 gave after the learned potential's quench.", "known_error": "It was 4% from the measured density (root mean square) in 45 oxide glasses and dense films.", "g_per_cm3": 5.87}, "thermal_conductivity": {"method": "Calculated by the harmonic theory of Allen and Feldman, in r²SCAN+rVV10 without spin, by our plane-wave PAW DFT code. That relaxed each cell's atoms again at its volume, to 0.003 eV/Å, and found its force constants by perturbation theory, at 500 eV and Γ. They were interpolated to 4×4×4 wavevectors, with the long-ranged forces of the Born charges. A mode's diffusivity sums its couplings to the others by the heat flux, and we gave that sum's delta function a Gaussian's standard deviation of 1.1 meV, which is four spacings of the lower half of the modes. The modes have Bose–Einstein statistics, and the structure is frozen at every temperature. Anharmonicity, the long free paths of sound waves, any electrons' heat and a film's interfaces are left out.", "known_error": "It usually reads low, and it failed its check on films. For about 55 bulk oxide glasses at room temperature, it gave a median 0.8 of the measured value, and 0.65 to 1.1 for eight in ten. About a quarter of those were measured as diffusivities, which we multiplied by our own heat capacities. For 19 oxide and nitride films the median was 0.8 too, but that range was 0.5 to 1.6, and it predicted the changes between one laboratory's films no better than assuming none. In–Zn and In–Ga–Zn oxides read 0.45 to 0.75, and no oxide of Hf or Zr could be checked. Other temperatures are nearly unchecked, and the cold values can be much lower still, as Si₃N₄'s was at 100 K.", "numerical_tests": "In tests on three to fourteen oxide cells each, other k-points, a higher cutoff or HSE06 moved the value at 300 K by under 2%. Twice the atoms moved Al₂O₃'s by 2%, and SiO₂'s by −1 ± 8%. VASP's force constants, with our own sum, agreed within 3% in two cells.", "cautions": ["Some of these results are doubtful; see the notes after them."], "at_300_k_w_per_m_k": 0.787, "its_standard_error_over_the_cells": 0.02, "by_cell_at_300_k_w_per_m_k": {"1": 0.782, "2": 0.78, "3": 0.854, "4": 0.73, "5": 0.766, "6": 0.812}, "thermal_diffusivity_at_300_k_mm2_per_s": 0.316, "by_temperature_w_per_m_k": {"100 K": 0.417, "150 K": 0.563, "200 K": 0.667, "250 K": 0.738, "300 K": 0.787, "400 K": 0.847, "500 K": 0.879, "600 K": 0.899}, "notes_on_the_results": {"cautions": ["In cell 3, the Bragg reflections are near or over our limit for a glass, so there may be some crystalline order.", "In cell 2, some interpolated modes away from Γ are imaginary, and are left out."]}}, "minimum_thermal_conductivity": {"method": "Cahill and Pohl's formula, for comparison, with the speeds of sound from Voigt's averages of VASP's r²SCAN+rVV10 elastic constants. For those a learned potential proposed how the ions follow a strain.", "known_error": "For about 75 oxides and nitrides, the value at 300 K was a median 1.0 times the measured one, and 0.7 to 1.6 for eight in ten. Such cells' Young's moduli average about a fifth under the measured ones, so the speeds are probably a tenth low.", "longitudinal_and_transverse_speeds_km_per_s": [5.33, 2.73], "at_300_k_w_per_m_k": 0.97, "at_high_temperature_w_per_m_k": 1.1}, "thermodynamics": {"method": "Our harmonic sums over the same r²SCAN+rVV10 modes of our DFT code, at constant volume.", "known_error": "They weren't checked against measurements. They leave out anharmonicity, expansion, the glass transition and the configurational entropy.", "heat_capacity_j_per_g_k": {"100 K": 0.177, "150 K": 0.266, "200 K": 0.336, "250 K": 0.387, "300 K": 0.424, "400 K": 0.471, "500 K": 0.497, "600 K": 0.513}, "vibrational_entropy_at_300_k_j_per_k_and_mole_of_atoms": 20.3, "zero_point_energy_mev_per_atom": 66.0}, "vibrations": {"method": "Our sums over the same harmonic r²SCAN+rVV10 modes and Allen–Feldman diffusivities of our DFT code, with the cells pooled. A participation ratio is 1 where all atoms share a mode's energy equally.", "known_error": "They weren't checked against measurements. In four cells of various glasses, VASP's wavenumbers agreed within about 5 cm⁻¹ (root mean square). So small a cell describes the lowest band poorly, and overstates a localised mode's participation ratio.", "columns": ["per cent of the modes", "their mean diffusivity in mm²/s", "per cent of the conductivity at 300 K", "their mean participation ratio at Γ", "per cent of the infrared intensity at Γ, by the Born charges of every cell"], "by_wavenumber_per_cm": {"0 to 50": [1.5, 0.978, 5.9, 0.13, 0.2], "50 to 100": [8.0, 0.494, 16.1, 0.24, 1.1], "100 to 150": [10.8, 0.408, 17.6, 0.27, 2.4], "150 to 200": [9.0, 0.363, 12.8, 0.34, 4.1], "200 to 250": [7.6, 0.278, 7.9, 0.37, 4.9], "250 to 300": [7.2, 0.245, 6.3, 0.36, 6.9], "300 to 350": [7.7, 0.235, 6.1, 0.33, 9.2], "350 to 400": [7.6, 0.255, 6.2, 0.33, 10.6], "400 to 450": [7.1, 0.281, 5.9, 0.33, 13.4], "450 to 500": [7.0, 0.274, 5.2, 0.31, 14.2], "500 to 550": [6.6, 0.235, 3.9, 0.28, 9.1], "550 to 600": [5.8, 0.208, 2.7, 0.23, 6.2], "600 to 650": [5.3, 0.161, 1.8, 0.17, 4.8], "650 to 700": [3.4, 0.135, 0.9, 0.12, 3.8], "700 to 750": [2.6, 0.088, 0.4, 0.07, 3.1], "750 to 800": [1.4, 0.093, 0.2, 0.06, 2.9], "800 to 850": [0.9, 0.074, 0.1, 0.04, 2.1], "850 to 900": [0.3, 0.036, 0.0, 0.02, 0.7], "900 to 950": [0.1, 0.023, 0.0, 0.02, 0.1]}}, "dielectric_response": {"method": "Perturbation theory in r²SCAN+rVV10 by our DFT code, on a shifted 2×2×2 mesh, with the ions' part from the harmonic modes at Γ. One soft mode can dominate that part in a cell, so these are medians over every cell.", "known_error": "These weren't themselves checked against measurements. In 356 oxide cells both constants were a median 2% above those of a method in VASP, whose static constant erred by about 25% against measured oxides. That one was 1.6 to 1.8 times too high for five of nine films with much La or Zr, and only 0.4 to 0.6 of the four highest measured constants, those of Nb₂O₅, SrTa₂O₆, LaLuO₃ and a bismuth borate.", "electronic_dielectric_constant": 3.99, "static_dielectric_constant": 14.2, "mean_born_charges_e": {"Al": 2.75, "In": 3.17, "Mg": 2.06, "O": -2.06}}, "notes_on_the_results": {"remarks": ["1 of the 6 melts showed Bragg peaks at first, and ended amorphous only when cooled again, faster."]}, "run_times": ["r²SCAN+rVV10 relaxation, perturbation theory with a field and Allen–Feldman sums in our DFT code, 6 runs (99 to 101 atoms): 467 to 605 s each on 16 vCPUs (AMD EPYC)."]}